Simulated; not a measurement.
{"formula": "Ni(VO)2(PO4)2", "space_group": "P2_1/c", "property": "orbital make-up of the electronic states", "method": {"name": "r²SCAN+U (U = 2.4 eV on Ni and 1 eV on V), with Löwdin's projections of the states", "program": "our DFT code", "known_error": "In our tests on eleven compounds of Cr to Ni, VASP's U, which acts on other orbitals than our DFT code's, gave the d states 1 to 9 points more of the valence edge, in one made the lowest empty state another band's, and moved the d states' centre up by up to 0.4 eV and the anion's p down by up to 0.6 in the five where those were compared, while another choice of orbitals often changes a share by 10 to 60% of itself."}, "notes": ["Our DFT code projects the states on free atoms' orbitals, made orthogonal by Löwdin's method, and our own script averages over energy, so counts and shares are approximate.", "A shell's centre is the mean energy of the middle 80% of its filled states, over all its element's atoms, and its marks are the means around their 10% and 90% points. Its count includes its share of the bonds, so a formally empty shell has one too.", "What a shell has below the lowest energy that is counted, as in the 2s bands of N, O and F, is left out, so its count can be short.", "Energies are from the valence-band top, and states are counted down to −12 eV. A shell may have gaps between its marks, so its centre is a mean and needn't be a level. Weight in a distant band can pull a mark far out, and the centre too.", "The U lowers the filled states of the shell that it acts on and raises the empty ones, so these figures depend on its size.", "The shares of the highest filled and the lowest empty state are means over any states that are degenerate with them. Those within 0.3 eV can differ, since a flatter band nearby can outweigh that state.", "The rest of the states lies in shells that aren't named, such as most elements' outer s, or in no orbital, as between the atoms. Most metals' empty p shells aren't projected on, so their neighbours' counts and shares take in part of that weight.", "The remaining notes are on the crystal's structure and ground state.", "In our tests on oxides, the gap in r²SCAN with a U missed measured ones by 0.5 eV on average, and was about as often too wide as too narrow.", "r²SCAN+U can choose the wrong magnetic order, or give one to a crystal that really has none."], "caution": "The crystal's structure or ground state is in some doubt; see the notes after the results.", "structure": {"cell": {"a": 6.331, "b": 7.277, "c": 7.358, "beta": 89.92}, "sites": [["Ni", "2a", 0, 0, 0], ["V", "4e", 0.2568, 0.22, 0.3298], ["P", "4e", 0.2516, 0.6232, 0.127], ["O", "4e", 0.0585, 0.7469, 0.6211], ["O", "4e", 0.2224, 0.0042, 0.794], ["O", "4e", 0.2287, 0.1596, 0.1141], ["O", "4e", 0.2615, 0.5088, 0.9542], ["O", "4e", 0.4454, 0.7458, 0.1467]], "relaxed_in": "r²SCAN+U (U = 2.4 eV on Ni and 1 eV on V)", "starting_structure": "a calculated one from the Materials Project"}, "values": {"filled_shells": {"Ni 3d": {"electrons_per_atom": 8.2, "centre_eV": -3.53, "lower_mark_eV": -6.3, "upper_mark_eV": -1.9}, "V 3d": {"electrons_per_atom": 2.9, "centre_eV": -3.51, "lower_mark_eV": -7.0, "upper_mark_eV": -0.1}, "P 3p": {"electrons_per_atom": 1.0, "centre_eV": -6.42, "lower_mark_eV": -7.6, "upper_mark_eV": -3.4}, "O 2p": {"electrons_per_atom": 5.0, "centre_eV": -4.14, "lower_mark_eV": -7.5, "upper_mark_eV": -1.8}}, "shares_within_0.3_eV_of_the_valence_band_top_percent": {"V 3d": 68, "O 2p": 28, "P 3p": 1, "the rest": 3}, "shares_within_0.3_eV_of_the_conduction_band_bottom_percent": {"V 3d": 74, "O 2p": 21, "P 3p": 1, "Ni 3d": 1, "the rest": 4}, "shares_of_the_highest_filled_state_percent": {"V 3d": 65, "O 2p": 32, "Ni 3d": 1, "the rest": 3}, "shares_of_the_lowest_empty_state_percent": {"V 3d": 76, "O 2p": 19, "P 3p": 1, "the rest": 3}}, "ground_state": {"method": "r²SCAN+U", "program": "our DFT code", "energy_above_hull_meV_per_atom": 0, "magnetic_order": "antiferromagnetic"}, "notes_on_the_results": {"notes": ["The remaining notes are on the crystal's structure and ground state.", "The electrons with a U may settle in several states, and this is the lowest that a search found in this cell."]}, "run_times": {"this_property": ["Our DFT code, r²SCAN+U single point with density of states (60 atoms, 48 k-points, 320-point k-mesh for the density of states, spin-polarised): 5.0 min on 16 vCPUs (AMD EPYC)."]}}